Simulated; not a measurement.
{"material": "amorphous SiO₂/largely crystalline HfO₂ with an oxide layer of 50% Na and 50% Nb", "family": "dipole layers between amorphous silica and largely crystalline hafnia", "design": {"dopant": "Na", "codopant": "Nb", "share": 50}, "added_cations_1e14_per_cm2": {"Na": 3.63, "Nb": 3.63}, "method": "Learned potentials made this structure. NEP89 quenched the two films, and PET-MAD relaxed them, and then, with every mass set to 25 u, melted the middle of the stack at 5000 K, held it at 3200 K for 4.5 ps, cooled it to 1400 K in 9 ps and then to 100 K, and relaxed it. r²SCAN at 500 eV (PAW, Γ point, dipole correction) then relaxed it for up to 12 steps, towards 0.12 eV/Å. Atoms tagged 0 stayed where the potentials put them, and those tagged 2 moved as one body. The undoped stacks' and crystalline oxides' values were calculated beforehand in the DFT code, with the same PAW files. A threshold shift is the vacuum step of a blank, which is the same stack with a layer of HfO₂, less this stack's.", "check_against_measurements": "This method missed its check: for six elements, differences between mean shifts were 0.32 V off, where 0.25 was allowed and predicting no change gives 0.44. That supports a large change's direction, and not its size. The other quantities are unchecked. No measured shift was compared for Na. No measured shift was compared for Nb.", "limits": "There is no silicon channel, gate metal or fixed charge, and the layer was put at the interface by hand. The potentials have no explicit long-range electrostatics. PET-MAD's energies favour large dipoles more than r²SCAN's do, so it probably exaggerates differences between layers. The slab's free faces can set its gap. The melt's height is fixed by an assumed volume for each oxide, which the added thickness mostly repeats.", "note": "This is one small glass. Its step scatters from glass to glass by 0.6 to 1.2 V, depending on the layer, so only the mean of many is a prediction. A state's shares are as the DFT code divides it among the atoms, and another division would give other shares.", "zero_of_the_shifts": "The blank only adds HfO₂ to HfO₂, which should shift nothing, yet its vacuum step lies 0.26 ± 0.05 V from that of the stack with no layer, for an unknown cause. So the zero of these shifts is unsure by about that much, and those from the blank were mostly more negative than the measured ones.", "threshold_shift_of_all_cells_V": {"mean": -1.181, "standard_error": 0.086, "cells": 126, "mean_from_the_stack_with_no_layer": -0.92}, "r2SCAN": {"vacuum_step_hafnia_less_silica_eV": -0.371, "slab_gap_eV": 3.393, "highest_filled_state_shares": {"O": 0.96, "Si": 0.01, "Hf": 0.01, "Na": 0.01, "Nb": 0.01}, "lowest_empty_state_shares": {"O": 0.32, "Si": 0.02, "Hf": 0.02, "Na": 0.0, "Nb": 0.64}, "threshold_shift_V": -1.046, "largest_force_left_eV_per_angstrom": 0.089, "dopants": {"Na": {"effective_coordination_number": 4.27, "oxygen_bond_angstrom": 2.359, "share_of_its_oxygens_on_Si": 0.47, "share_of_its_oxygens_on_Hf": 0.35}, "Nb": {"effective_coordination_number": 4.72, "oxygen_bond_angstrom": 1.937, "share_of_its_oxygens_on_Si": 0.39, "share_of_its_oxygens_on_Hf": 0.44}}, "Si_O_Si_bridges": 44, "oxygens_on_one_Si": 8, "O_O_bonds": 0}, "structure_from_the_learned_potentials": {"cell_angstrom": [10.5, 10.5, 29.0], "elements": "O O O O O O Si O O O O O Si Si O O Si O O Si O O Si Si O O O Si O Si Si O O O O O Si O O O Si O O Si Si Si O Si Si Si Si Si O O Si Si O O O O O Si O O Si O O O O O O O Hf O Hf Hf O Hf Hf Hf O Hf O O O O O O O Hf Hf O Hf Hf O O O O Hf O O O Hf O O O O Hf O O O O O Hf O O O Hf Hf Hf O Hf O O O Hf Hf O O O O O O O O O O Hf Hf O O O Hf O Na Na O Nb O O O O O Nb Na Na O Nb O O Nb O O O", "tags": "11011101000011110100001111110101011001101010001011111001111110011000000121112121222212212121211121221121211211122111211112222122112212222121112211111111111111111111", "positions_angstrom": [[9.309, 3.44, 11.03], [2.686, 9.925, 12.63], [5.738, 10.232, 6.281], [8.3, 4.636, 13.057], [4.776, 7.294, 13.126], [4.099, 1.014, 10.999], [6.43, 6.566, 7.51], [1.116, 8.129, 11.769], [1.25, 0.537, 7.394], [0.655, 1.933, 5.274], [3.642, 8.702, 6.72], [6.142, 5.999, 9.031], [3.434, 1.834, 15.361], [5.063, 6.722, 10.014], [10.054, 1.323, 9.056], [5.246, 9.842, 12.587], [0.728, 7.141, 7.911], [2.244, 1.834, 9.432], [9.621, 7.134, 5.364], [8.644, 1.46, 8.249], [10.139, 5.967, 7.668], [3.02, 0.403, 5.602], [4.386, 5.714, 12.755], [8.053, 9.47, 13.84], [7.251, 8.31, 13.002], [9.403, 9.862, 13.069], [9.772, 6.112, 11.425], [9.5, 10.166, 11.475], [0.461, 9.756, 5.169], [5.75, 8.343, 12.372], [0.999, 1.764, 8.431], [4.419, 5.708, 11.097], [2.16, 6.698, 7.258], [0.773, 7.253, 9.505], [6.885, 2.818, 11.826], [4.944, 6.432, 6.795], [1.363, 0.512, 5.778], [7.723, 2.391, 9.234], [6.036, 10.1, 16.418], [7.773, 0.113, 8.023], [3.325, 0.616, 9.599], [8.379, 9.39, 5.852], [6.943, 4.628, 18.15], [7.14, 9.61, 6.909], [4.124, 10.233, 6.659], [3.674, 7.267, 7.43], [3.952, 1.319, 13.821], [10.28, 2.947, 6.259], [10.415, 7.469, 10.845], [9.673, 4.606, 12.112], [1.728, 9.593, 11.379], [8.087, 2.385, 10.816], [8.43, 0.813, 11.153], [0.056, 8.493, 7.315], [9.87, 8.713, 5.862], [4.021, 0.379, 12.526], [7.162, 0.282, 14.083], [9.336, 8.71, 10.716], [5.652, 4.775, 13.215], [0.524, 0.163, 11.289], [0.138, 3.534, 15.387], [9.252, 5.818, 6.312], [8.962, 2.128, 6.797], [5.806, 7.929, 10.815], [6.903, 3.745, 13.175], [9.746, 4.379, 5.668], [3.961, 7.389, 9.025], [6.796, 8.162, 7.573], [7.65, 5.815, 6.717], [4.055, 0.388, 8.152], [0.745, 3.134, 7.574], [2.557, 9.718, 9.992], [5.259, 6.729, 22.301], [8.728, 1.775, 20.096], [5.077, 0.652, 18.244], [8.694, 5.72, 18.478], [5.258, 2.845, 23.774], [7.152, 8.52, 19.793], [3.508, 4.141, 23.404], [1.786, 0.59, 18.337], [1.759, 2.845, 23.777], [7.01, 9.392, 23.402], [0.009, 0.362, 22.016], [7.008, 2.891, 21.82], [5.416, 9.576, 19.604], [5.261, 8.097, 23.772], [5.258, 0.037, 23.826], [0.261, 7.232, 18.09], [3.506, 2.89, 21.819], [1.827, 5.751, 18.469], [3.509, 9.391, 23.402], [8.787, 7.021, 20.054], [7.006, 4.141, 23.404], [10.499, 3.209, 19.694], [3.469, 9.834, 18.054], [1.752, 4.305, 19.945], [3.509, 0.363, 22.012], [7.712, 9.444, 18.029], [8.756, 6.727, 22.302], [0.012, 8.142, 21.816], [1.816, 9.599, 19.886], [0.057, 1.9, 18.15], [0.009, 9.389, 23.403], [10.455, 4.731, 18.248], [3.51, 5.614, 22.015], [6.828, 7.148, 18.267], [6.938, 2.894, 14.549], [1.758, 6.727, 22.3], [1.219, 8.574, 15.563], [1.63, 5.834, 16.305], [5.271, 4.297, 20.047], [8.759, 8.096, 23.773], [8.758, 0.038, 23.831], [6.968, 3.111, 19.667], [4.892, 1.814, 16.188], [3.577, 7.109, 18.183], [0.009, 2.889, 21.822], [8.913, 0.585, 18.427], [0.106, 8.522, 19.692], [3.485, 3.197, 19.761], [8.886, 9.63, 20.091], [5.26, 1.478, 22.301], [3.51, 8.14, 21.817], [1.758, 5.287, 23.827], [5.258, 5.287, 23.829], [5.212, 5.744, 18.634], [1.758, 1.477, 22.304], [8.76, 2.846, 23.777], [2.317, 0.933, 16.117], [5.259, 1.746, 20.111], [8.755, 5.287, 23.83], [7.007, 5.613, 22.014], [1.794, 7.034, 20.135], [7.012, 8.142, 21.816], [1.758, 8.095, 23.771], [7.011, 0.365, 22.014], [1.759, 0.036, 23.829], [3.56, 8.471, 19.663], [0.008, 4.141, 23.406], [1.718, 1.763, 20.136], [5.23, 7.036, 20.212], [8.683, 4.247, 19.946], [8.76, 1.478, 22.305], [0.006, 5.613, 22.016], [3.668, 8.543, 16.23], [2.18, 7.63, 13.645], [8.531, 1.048, 16.332], [0.214, 7.193, 16.027], [0.058, 9.902, 18.088], [3.564, 4.609, 18.2], [8.686, 6.745, 16.579], [5.764, 7.456, 15.832], [2.819, 3.305, 15.031], [7.166, 8.224, 16.588], [0.143, 1.303, 15.511], [8.125, 6.413, 14.305], [6.911, 1.702, 18.103], [1.346, 4.524, 14.63], [2.979, 5.497, 13.433], [3.458, 1.863, 18.307], [6.834, 1.285, 15.669], [8.496, 8.752, 15.205], [0.542, 4.221, 12.83], [0.068, 6.29, 14.398]]}, "structure_after_r2SCAN": {"cell_angstrom": [10.5, 10.5, 29.0], "elements": "O O O O O O Si O O O O O Si Si O O Si O O Si O O Si Si O O O Si O Si Si O O O O O Si O O O Si O O Si Si Si O Si Si Si Si Si O O Si Si O O O O O Si O O Si O O O O O O O Hf O Hf Hf O Hf Hf Hf O Hf O O O O O O O Hf Hf O Hf Hf O O O O Hf O O O Hf O O O O Hf O O O O O Hf O O O Hf Hf Hf O Hf O O O Hf Hf O O O O O O O O O O Hf Hf O O O Hf O Na Na O Nb O O O O O Nb Na Na O Nb O O Nb O O O", "tags": "11011101000011110100001111110101011001101010001011111001111110011000000121112121222212212121211121221121211211122111211112222122112212222121112211111111111111111111", "positions_angstrom": [[9.468, 3.488, 11.045], [2.816, 10.005, 12.641], [5.738, 10.232, 6.281], [8.467, 4.736, 13.063], [4.965, 7.387, 13.135], [4.161, 1.099, 10.979], [6.43, 6.566, 7.51], [1.248, 8.181, 11.772], [1.25, 0.537, 7.394], [0.655, 1.933, 5.274], [3.642, 8.702, 6.72], [6.142, 5.999, 9.031], [3.713, 1.965, 15.372], [5.099, 6.771, 10.014], [10.063, 1.296, 9.038], [5.378, 9.94, 12.534], [0.728, 7.141, 7.911], [2.256, 1.846, 9.414], [9.621, 7.134, 5.364], [8.644, 1.46, 8.249], [10.139, 5.967, 7.668], [3.02, 0.403, 5.602], [4.556, 5.807, 12.786], [8.205, 9.566, 13.813], [7.404, 8.438, 12.929], [9.566, 9.945, 13.054], [9.919, 6.168, 11.454], [9.632, 10.238, 11.464], [0.461, 9.756, 5.169], [5.891, 8.441, 12.328], [0.999, 1.764, 8.431], [4.505, 5.78, 11.135], [2.16, 6.698, 7.258], [0.829, 7.276, 9.494], [7.033, 2.919, 11.837], [4.944, 6.432, 6.795], [1.363, 0.512, 5.778], [7.797, 2.433, 9.256], [6.368, 10.237, 16.482], [7.773, 0.113, 8.023], [3.368, 0.66, 9.605], [8.379, 9.39, 5.852], [7.307, 4.826, 18.183], [7.14, 9.61, 6.909], [4.124, 10.233, 6.659], [3.674, 7.267, 7.43], [4.122, 1.408, 13.811], [10.28, 2.947, 6.259], [10.533, 7.526, 10.864], [9.845, 4.659, 12.137], [1.847, 9.651, 11.405], [8.222, 2.455, 10.831], [8.549, 0.88, 11.164], [0.056, 8.493, 7.315], [9.87, 8.713, 5.862], [4.148, 0.472, 12.516], [7.345, 0.388, 14.097], [9.467, 8.777, 10.714], [5.821, 4.866, 13.225], [0.657, 0.23, 11.273], [0.424, 3.604, 15.457], [9.252, 5.818, 6.312], [8.962, 2.128, 6.797], [5.868, 7.998, 10.77], [7.078, 3.846, 13.183], [9.746, 4.379, 5.668], [3.961, 7.389, 9.025], [6.796, 8.162, 7.573], [7.65, 5.815, 6.717], [4.055, 0.388, 8.152], [0.745, 3.134, 7.574], [2.66, 9.744, 10.012], [5.634, 6.98, 22.334], [9.073, 2.006, 20.103], [5.425, 0.852, 18.302], [9.047, 5.923, 18.548], [5.633, 3.096, 23.807], [7.533, 8.748, 19.832], [3.884, 4.392, 23.437], [2.142, 0.801, 18.377], [2.134, 3.097, 23.81], [7.385, 9.643, 23.435], [0.384, 0.613, 22.049], [7.384, 3.142, 21.853], [5.79, 9.788, 19.636], [5.636, 8.348, 23.805], [5.634, 0.288, 23.859], [0.632, 7.44, 18.116], [3.882, 3.141, 21.852], [2.188, 5.957, 18.506], [3.884, 9.643, 23.435], [9.168, 7.265, 20.086], [7.382, 4.392, 23.437], [10.855, 3.425, 19.724], [3.831, 10.036, 18.092], [2.109, 4.534, 19.975], [3.884, 0.614, 22.045], [8.106, 9.611, 18.042], [9.132, 6.978, 22.335], [0.387, 8.393, 21.849], [2.178, 9.825, 19.918], [0.406, 2.105, 18.184], [0.384, 9.64, 23.436], [10.799, 4.938, 18.289], [3.885, 5.865, 22.048], [7.189, 7.343, 18.325], [7.168, 2.999, 14.55], [2.134, 6.978, 22.333], [1.44, 8.726, 15.537], [1.926, 5.958, 16.326], [5.635, 4.518, 20.076], [9.134, 8.347, 23.806], [9.134, 0.289, 23.864], [7.329, 3.323, 19.689], [5.18, 1.922, 16.167], [3.922, 7.315, 18.211], [0.385, 3.14, 21.855], [9.271, 0.794, 18.437], [0.468, 8.747, 19.718], [3.843, 3.416, 19.789], [9.25, 9.877, 20.119], [5.635, 1.729, 22.334], [3.885, 8.392, 21.85], [2.134, 5.538, 23.86], [5.634, 5.538, 23.862], [5.569, 5.949, 18.666], [2.134, 1.728, 22.337], [9.135, 3.098, 23.81], [2.624, 1.071, 16.174], [5.633, 1.97, 20.138], [9.13, 5.538, 23.863], [7.382, 5.864, 22.047], [2.162, 7.265, 20.164], [7.388, 8.393, 21.849], [2.134, 8.347, 23.804], [7.386, 0.616, 22.047], [2.135, 0.288, 23.862], [3.919, 8.676, 19.694], [0.383, 4.392, 23.439], [2.082, 2.004, 20.166], [5.585, 7.255, 20.237], [9.036, 4.48, 20.005], [9.136, 1.73, 22.338], [0.382, 5.865, 22.049], [3.94, 8.724, 16.26], [2.378, 7.74, 13.659], [8.852, 1.168, 16.317], [0.504, 7.32, 16.07], [0.416, 10.107, 18.111], [3.919, 4.813, 18.233], [9.025, 6.923, 16.634], [6.042, 7.592, 15.93], [3.1, 3.435, 15.052], [7.456, 8.397, 16.635], [0.469, 1.34, 15.516], [8.385, 6.508, 14.374], [7.25, 1.907, 18.087], [1.578, 4.637, 14.685], [3.154, 5.608, 13.474], [3.82, 2.073, 18.34], [7.132, 1.411, 15.704], [8.68, 8.813, 15.145], [0.696, 4.289, 12.89], [0.318, 6.378, 14.457]]}, "run_times": ["melt and quench of 2 cells with the learned potential PET-MAD, 64 runs (164 atoms): 2,143 to 8,063 s each on 4 vCPUs (AMD EPYC, Intel Xeon).", "r²SCAN relaxation, 127 runs (164 atoms): 98 to 1,112 s each on 16 vCPUs (AMD EPYC, Intel Xeon).", "HSE06 single point, 3 runs (164 atoms): 463 to 929 s each on 16 vCPUs (AMD EPYC, Intel Xeon)."]}